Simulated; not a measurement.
{"formula": "Y5AlTe4", "space_group": "I4/m", "property": "relaxed structure and formation energy", "method": {"name": "r²SCAN+rVV10", "program": "dft", "known_error": "On compounds with a large volume per atom in our tests, it missed measured formation enthalpies by 0.06 eV per atom and volumes by 1.7% on average. Its competing phases and elements may have used any of our builds. Put on one zero, their energies agreed within 0.13 meV per atom in nine of ten, but about one magnetic run in fifty ended in another state."}, "notes": ["A learned potential took the relaxation's first steps, and DFT finished it. No distortion of lower symmetry was looked for, except any that an order of spins or orbitals brings, so the crystal may be unstable against one.", "The values with spin–orbit coupling rest on a further run, with no atom moved. All the others leave it out.", "The hull is built from a list of measured and predicted phases of these elements, in the same method. Most of those were relaxed by a learned potential and then loosely by DFT, which in a few left the potential's cell as it was.", "In our tests the cohesive energies of 22 transition metals missed by 0.4 eV per atom on average, and a compound carries its elements' errors in proportion.", "The states at the Fermi level are averaged over about 0.1 eV.", "A label such as Y1 counts that element's sites, in the structure's order.", "The formation energy is relative to hcp Y (ferromagnetic in r²SCAN+rVV10, unlike the real metal; the moments lower that metal by about 40 meV per Y atom), fcc Al and trigonal Te.", "Our list of phases has no other structure of this formula, so none was compared."], "values": {"formation_energy_eV_per_atom": -1.367, "energy_above_hull_meV_per_atom": 13, "cohesive_energy_eV_per_atom": 4.91, "band_gap_eV": 0.0, "states_at_fermi_level_per_eV_per_atom": 0.36, "unenhanced_sommerfeld_coefficient_mJ_per_K2_per_mol_of_atoms": 0.85, "density_g_per_cm3": 5.65, "volume_Å3_per_atom": 28.85, "magnetic_order": "none", "formation_energy_with_spin_orbit_eV_per_atom": -1.36, "band_gap_with_spin_orbit_eV": 0.0, "states_at_fermi_level_with_spin_orbit_per_eV_per_atom": 0.36, "dimensions_of_bonding": 3, "is_polar": false, "nearest_neighbours_Å": {"Y–Al": 2.9, "Y–Te": 3.06}, "neighbours": {"Y1": "2 Al at 3.06 Å and 4 Te at 3.09 Å", "Y2": "1 Al at 2.90 Å and 5 Te at 3.06 to 3.18 Å", "Al": "6 Y (4 at 2.90 and 2 at 3.06 Å) [octahedron]", "Te": "6 Y at 3.06 to 3.18 Å"}, "lowest_mixture_of_other_formulas": [{"formula": "Y6AlTe5", "space_group": "C2/m", "share_of_atoms": 0.9, "formation_energy_eV_per_atom": -1.414, "structure_is_from": "Alexandria"}, {"formula": "Y2AlTe", "space_group": "Cmcm", "share_of_atoms": 0.1, "formation_energy_eV_per_atom": -1.073, "structure_is_from": "Alexandria"}], "energy_above_that_mixture_meV_per_atom": 13}, "structure": {"cell": {"a": 9.716, "c": 6.112}, "sites": [["Y", "2a", 0, 0, 0], ["Y", "8h", 0.2172, 0.4039, 0], ["Al", "2b", 0, 0, 0.5], ["Te", "8h", 0.0941, 0.696, 0]], "relaxed_in": "r²SCAN+rVV10", "before_relaxation": {"source": "a calculated one from the Alexandria database", "space_group": "I4/m", "cell": {"a": 9.762, "c": 6.143}, "sites": [["Y", "2a", 0, 0, 0], ["Y", "8h", 0.2175, 0.4038, 0], ["Al", "2b", 0, 0, 0.5], ["Te", "8h", 0.0938, 0.6959, 0]]}}, "notes_on_the_results": {"notes": ["Through its 4 Te, Y1 shares edges with 4 Y, and corners with 12 Y (Y–Te–Y 86 to 174°). Through its 5 Te, Y2 shares edges with 8 Y, and corners with 9 Y (Y–Te–Y 83 to 178°). That count leaves out Al.", "No lower state came from starting with parallel spins."]}, "run_times": {"relaxation_and_ground_state": ["The learned potential PET-MAD, first guess at the structure, which DFT may not use (10 atoms): 14 s on 4 vCPUs (AMD EPYC).", "r²SCAN+rVV10 single point, 4 runs (10 atoms): from 10 s (108 k-points, light settings) to 21 s (108 k-points, spin-polarised, light settings) on 4 vCPUs (AMD EPYC), summing to 59 s.", "r²SCAN+rVV10 single point (10 atoms, 320 k-points): 8 s on 16 vCPUs (AMD EPYC).", "r²SCAN+rVV10 relaxation (10 atoms, 160 k-points, 5 steps): 14 s on 16 vCPUs (AMD EPYC).", "r²SCAN+rVV10 single point with band energies (10 atoms, 160 k-points, bands at 112 k-points): 10 s on 16 vCPUs (AMD EPYC).", "r²SCAN+rVV10 single point with density of states (10 atoms, 81 k-points, 648-point k-mesh for the density of states): 8 s on 16 vCPUs (AMD EPYC).", "r²SCAN+rVV10+SOC single point with density of states (10 atoms, 81 k-points, 648-point k-mesh for the density of states): 34 s on 16 vCPUs (AMD EPYC).", "Together these used 25 vCPU-minutes."]}}